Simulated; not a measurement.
{"formula": "Sm2Ti2O5S2", "space_group": "I4/mmm", "property": "point defect", "of": {"defect": "Zr on Sm's site"}, "method": {"name": "r²SCAN supercell at one k-point, searched from several starting structures in PBEsol, corrected for its size, and set against HSE06's band edges", "program": "VASP 6.6.1, with our DFT code for the band edges and the permittivity, and pydefect 0.10.1 for the correction"}, "notes": ["Charges from +1 to −1 were calculated, in a supercell of 99 atoms whose images lie 11.4 Å apart. There, at one mean-value k-point, away from Γ, VASP relaxed ten defect structures with PBEsol, and then, with r²SCAN, the best at each charge that the defect held. A relaxation stops, often at its first step in the second functional, once it is predicted to gain under 4 meV more in the first or 8 meV in the second, and that gain is counted. One that runs out of steps may have up to 50 meV left. The size correction (after Kumagai and Oba) uses a static permittivity of 24 to 59 by axis.", "Aligned by the mean electrostatic potential, HSE06's valence-band top lies 0.36 eV below r²SCAN's, and its conduction-band bottom 0.46 eV above r²SCAN's, whose gap is 1.15 eV with the supercell's settings. The 4f electrons of Sm are held in the core, so any band edge, level or trapping that they would bring is left out. Unless it is said below, a deep level stays put while those edges move, so its depth changes by that edge's shift.", "The competing phases have Sm only as trivalent, so a real phase with another valence could raise the defect's least cost.", "Only the nearest neighbours are listed, so longer bonds may be left out.", "The remaining notes are on the crystal's structure and ground state.", "Sm is calculated as trivalent, with its 4f electrons held in the core, so their moment and levels are left out. Its PAW file is pslibrary's, regenerated with an added f projector that was set by agreement with VASP.", "Sm's empty 4f level may really lie below the conduction band, and narrow the gap.", "The gap in r²SCAN is typically 20 to 30% too narrow, by our tests."], "caution": "Some of these results are doubtful; see the notes after them.", "values": {"host_band_gap_eV": 1.98, "stable_charges": [1, 0], "transition_levels": [{"charges": "+1/0", "above_valence_band_eV": 1.97, "below_conduction_band_eV": 0.01, "kind": "shallow donor"}], "formation_energy_with_fermi_level_at_valence_band_top_eV": {"+1": -1.33, "0": 0.63}, "formation_energy_with_fermi_level_in_mid_gap_eV": -0.35, "growth_for_these_energies": {"favours_the_defect": "most", "chemical_potentials_from_elements_at_0_K_eV": {"Zr": -3.22, "Sm": -4.15}, "in_equilibrium_with": ["solid TiO₂ from the Materials Project", "solid ZrO₂ from the Materials Project", "solid Ti₃S₄ (structure by analogy)"]}}, "structure": {"cell": {"a": 3.816, "c": 23.136}, "sites": [["Sm", "4e", 0, 0, 0.3344], ["Ti", "4e", 0, 0, 0.0776], ["O", "2a", 0, 0, 0], ["O", "8g", 0, 0.5, 0.0972], ["S", "4e", 0, 0, 0.2038]], "relaxed_in": "r²SCAN", "starting_structure": "a measured one from the Crystallography Open Database"}, "ground_state": {"method": "r²SCAN", "program": "our DFT code", "energy_above_hull_meV_per_atom": 0, "magnetic_order_without_4f_moments": "none"}, "notes_on_the_results": {"notes": ["The level (+1/0) is shallow: no deeper state of its electron was found by a search that began in PBEsol, and a hydrogen-like model with a calculated band mass of 0.88 free-electron masses binds it by under 0.01 eV.", "At a charge of +1, it has 4 O at 2.27 Å and 5 S at 2.76 to 3.07 Å, where Sm had 4 O at 2.48 Å and 5 S at 2.84 to 3.02 Å.", "Where Zr has a partly filled d or f shell, its levels are less sure, since r²SCAN misplaces such a shell. At a charge of −1 the extra electrons spread widely from each of the search's usual starting structures that settled in PBEsol, whose conduction band lies too low. So four distorted starting structures were relaxed again at a k-point where that band lies 0.45 eV higher. None gave a settled structure with those electrons localised in the gap. A DX centre isn't ruled out.", "O₂ is taken as no richer than at 1000 K and 1 bar, and all else is at 0 K. With the Fermi level less than 1.33 eV above the valence-band top its energy is below zero, so it would form until it had pushed the Fermi level back."], "on_the_method": {"known_error": "Twenty donors' levels were 0.15 eV from measured ones on average, but the seven deeper than 0.1 eV were 0.4 off and the worst 1.4; formation energies were 0.5 eV off for Schottky and Frenkel pairs, nearly all in halides, and a like calculation of neutral oxygen vacancies was 0.8 eV off."}}, "run_times": {"this_property": ["Our DFT code, r²SCAN single point (11 atoms, 49 k-points): 6 s on 4 vCPUs (AMD EPYC).", "Our DFT code, HSE06 single point with band energies (11 atoms, 147 k-points, bands at 1 k-point): 1.9 min on 16 vCPUs (AMD EPYC).", "Our DFT code, r²SCAN single point with band energies (11 atoms, 144 k-points, bands at 4 k-points): 11 s on 4 vCPUs (AMD EPYC).", "Our DFT code, r²SCAN DFPT Γ-point phonons, permittivity and Born charges with their ground state (11 atoms, 128 k-points, 512-point k-mesh for the field's response in a reduced basis, 1,536-point k-mesh for the sum of the electric susceptibility): 7.8 min on 16 vCPUs (AMD EPYC).", "pydefect, finite-size charge corrections, 10 runs: 2 s each on 4 vCPUs (Intel Xeon), summing to 20 s.", "Its runs, timed or not, include those on the perfect crystal, and any on an element, but not those behind its hull of competing phases."]}}